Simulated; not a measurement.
{"formula": "YHf2Zr3N6", "space_group": "C2/m", "property": "plasma frequency and Fermi velocity", "method": {"name": "r²SCAN", "program": "The DFT code and BoltzTraP2 26.3.1", "known_error": "In our tests on 28 metals, its plasma frequencies missed the measured ones by 13% in the median and were mostly too high, most of all in the magnets Fe and FeSn, at 1.7 and 2.6 times the measured."}, "notes": ["BoltzTraP2 interpolated the bands from 2799 irreducible k-points. The sums over the Fermi surface are at 300 K, without spin–orbit coupling. The plasma frequency is Drude's, unscreened. All electrons are taken to have one mean free path λ, which isn't calculated. Correlations that make electrons heavier are left out."], "structure": {"cell": {"a": 14.2, "b": 3.252, "c": 6.542, "beta": 103.26}, "sites": [["Y", "2a", 0, 0, 0], ["Hf", "4i", 0.3329, 0, 0.665], ["Zr", "2c", 0, 0, 0.5], ["Zr", "4i", 0.3339, 0, 0.1684], ["N", "4i", 0.1689, 0, 0.5769], ["N", "4i", 0.1712, 0, 0.0941], ["N", "4i", 0.4958, 0, 0.737]], "relaxed_in": "r²SCAN", "starting_structure": "a calculated one from the Alexandria database"}, "values": {"plasma_frequency_eV": 6.34, "rms_fermi_velocity_1e5_m_per_s": 8.1, "resistivity_times_mean_free_path_1e-16_ohm_m2": 10.7, "lowest_plasma_frequency_eV": 5.46, "highest_plasma_frequency_eV": 6.89, "resistivity_times_mean_free_path_along_best_axis_1e-16_ohm_m2": 9.5, "resistivity_times_mean_free_path_along_worst_axis_1e-16_ohm_m2": 13.4}, "ground_state": {"method": "r²SCAN", "program": "dft", "energy_above_hull_meV_per_atom": 51, "magnetic_order": "none"}, "notes_on_the_results": {"notes": ["The plasma frequency is 6.89 eV at 17° from [101], 6.59 along b and 5.46 at 25° from [10−1], with a root mean square of 6.34. On their own k-mesh, these sums have 0.29 states per eV and atom at the Fermi level.", "The resistivity times λ is 9.50 × 10⁻¹⁶ Ω m² at 17° from [101], 9.87 along b and 13.4 at 25° from [10−1], with a harmonic mean of 10.7."]}, "run_times": {"this_property": ["r²SCAN single point with band energies, 8 runs (12 atoms, 288 k-points): from 15 s (bands at 384 k-points) to 29 s (bands at 1,399 k-points) on 16 vCPUs (AMD EPYC), summing to 2.7 min.", "BoltzTraP2, band interpolation and Boltzmann transport, 4 runs (12 atoms, 6 bands): from 9 s (168 irreducible k-points) to 46 s (2,799 irreducible k-points) on 4 vCPUs (AMD EPYC), summing to 79 s.", "Together these used 49 vCPU-minutes."]}}